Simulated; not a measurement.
{"formula": "Bi2Cu5B4O14", "space_group": "P-1", "property": "orbital make-up of the electronic states", "method": {"name": "r²SCAN+U (U = 3 eV on Cu), with Löwdin's projections of the states", "program": "our DFT code", "known_error": "In our tests on eleven compounds of Cr to Ni, VASP's U, which acts on other orbitals than our DFT code's, gave the d states 1 to 9 points more of the valence edge, in one made the lowest empty state another band's, and moved the d states' centre up by up to 0.4 eV and the anion's p down by up to 0.6 in the five where those were compared, while another choice of orbitals often changes a share by 10 to 60% of itself."}, "notes": ["Our DFT code projects the states on free atoms' orbitals, made orthogonal by Löwdin's method, and our own script averages over energy, so counts and shares are approximate.", "A shell's centre is the mean energy of the middle 80% of its filled states, over all its element's atoms, and its marks are the means around their 10% and 90% points. Its count includes its share of the bonds, so a formally empty shell has one too.", "What a shell has below the lowest energy that is counted, as in the 2s bands of N, O and F, is left out, so its count can be short.", "Energies are from the valence-band top, and states are counted down to −12 eV, or −17 for Bi 6s. A shell may have gaps between its marks, so its centre is a mean and needn't be a level. Weight in a distant band can pull a mark far out, and the centre too.", "The U lowers the filled states of the shell that it acts on and raises the empty ones, so these figures depend on its size.", "The shares of the highest filled and the lowest empty state are means over any states that are degenerate with them. Those within 0.3 eV can differ, since a flatter band nearby can outweigh that state.", "The rest of the states lies in shells that aren't named, such as most elements' outer s, or in no orbital, as between the atoms. Most metals' empty p shells aren't projected on, so their neighbours' counts and shares take in part of that weight.", "These states are calculated without spin–orbit coupling, which would split Bi 6p.", "The remaining notes are on the crystal's structure and ground state.", "In our tests on ten oxides and oxychlorides of divalent Cu, the gap in r²SCAN with a U missed measured ones by 0.4 eV on average, and was from 1.0 too narrow to 0.4 too wide.", "r²SCAN+U can choose the wrong magnetic order, or give one to a crystal that really has none.", "Where Cu is beyond divalent, the gap and the moments can be false: r²SCAN with a U gave both to LaCuO₃, whose films are paramagnetic metals (Wang et al., arXiv:2504.07369, 2025)."], "caution": "The crystal's structure or ground state is in some doubt; see the notes after the results.", "structure": {"cell": {"a": 3.502, "b": 9.113, "c": 10.142, "alpha": 68.22, "beta": 82.26, "gamma": 83.56}, "sites": [["Bi", "2i", 0.0105, 0.3553, 0.3264], ["Cu", "1a", 0, 0, 0], ["Cu", "1e", 0.5, 0.5, 0], ["Cu", "1f", 0.5, 0, 0.5], ["Cu", "2i", 0.4533, 0.8226, 0.8483], ["B", "2i", 0.0154, 0.8672, 0.3084], ["B", "2i", 0.3697, 0.7061, 0.1683], ["O", "2i", 0.0618, 0.1265, 0.5591], ["O", "2i", 0.0968, 0.0102, 0.8086], ["O", "2i", 0.1381, 0.3432, 0.1176], ["O", "2i", 0.2158, 0.7306, 0.2934], ["O", "2i", 0.3947, 0.8286, 0.0405], ["O", "2i", 0.446, 0.8029, 0.6652], ["O", "2i", 0.4905, 0.5543, 0.1776]], "relaxed_in": "r²SCAN+U (U = 3 eV on Cu)", "starting_structure": "a calculated one from the Materials Project"}, "values": {"filled_shells": {"Bi 6s": {"electrons_per_atom": 1.7, "centre_eV": -8.55, "lower_mark_eV": -9.8, "upper_mark_eV": -1.8}, "Bi 6p": {"electrons_per_atom": 1.4, "centre_eV": -3.57, "lower_mark_eV": -6.3, "upper_mark_eV": -1.0}, "Cu 3d": {"electrons_per_atom": 9.2, "centre_eV": -3.3, "lower_mark_eV": -5.5, "upper_mark_eV": -1.4}, "B 2p": {"electrons_per_atom": 1.1, "centre_eV": -5.23, "lower_mark_eV": -7.9, "upper_mark_eV": -2.6}, "O 2p": {"electrons_per_atom": 5.0, "centre_eV": -3.43, "lower_mark_eV": -7.1, "upper_mark_eV": -0.9}}, "shares_within_0.3_eV_of_the_valence_band_top_percent": {"O 2p": 70, "Cu 3d": 23, "Bi 6p": 1, "Bi 6s": 1, "B 2p": 1, "the rest": 4}, "shares_within_0.3_eV_of_the_conduction_band_bottom_percent": {"Cu 3d": 64, "O 2p": 25, "Bi 6p": 3, "B 2p": 1, "the rest": 6}, "shares_of_the_highest_filled_state_percent": {"O 2p": 71, "Cu 3d": 22, "Bi 6s": 2, "Bi 6p": 2, "the rest": 3}, "shares_of_the_lowest_empty_state_percent": {"Cu 3d": 60, "O 2p": 22, "Bi 6p": 8, "B 2p": 2, "the rest": 8}, "other_spins_edge_below_the_valence_band_top_eV": 0.02, "other_spins_edge_above_the_conduction_band_bottom_eV": 0.1, "top_and_bottom_have_opposite_spins": false}, "ground_state": {"method": "r²SCAN+U", "program": "our DFT code", "energy_above_hull_meV_per_atom": 13, "magnetic_order": "ferrimagnetic", "kind_of_order_is_decided_in_this_method": false}, "notes_on_the_results": {"notes": ["The remaining notes are on the crystal's structure and ground state.", "The magnetic order is undecided, since the lowest states are too close to rank with confidence.", "The electrons with a U may settle in several states, and this is the lowest that a search found in this cell."]}, "run_times": {"this_property": ["Our DFT code, r²SCAN+U single point with density of states (25 atoms, 63 k-points, 672-point k-mesh for the density of states, spin-polarised): 18 min on 16 vCPUs (Intel Xeon)."]}}